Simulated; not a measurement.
{"formula": "TbInO3", "space_group": "P6_3cm", "property": "relaxed structure and ground state", "method": {"name": "vdW-DF3-opt2", "program": "VASP 6.6.1", "in_general": "The crystal is relaxed with density functional theory in VASP, a plane-wave PAW code, using vdW-DF3-opt2, a nonlocal van der Waals functional, with spin. DFT starts from a learned potential's guess (PET-MAD or PET-OMat) where that lies near the starting structure, and from the starting structure too where the guess goes far. A few collinear magnetic orders are tried wherever a moment survives, and the relaxation keeps the starting symmetry unless such an order lowers it. All this is at 0 K, for perfectly ordered crystals, without zero-point energy, spin–orbit coupling or a Hubbard U. VASP gives the energies, forces and stresses, and our own optimiser moves the atoms and the cell, with the stress corrected for the finite cutoff.", "caveats": ["Holding 4f in the core can leave false steps in formation energy against La and Lu, which keep it in the valence. We haven't measured them in vdW-DF3-opt2. A frozen 4f shell overstates the lanthanides' contraction. In our r²SCAN tests against measured cells, insulators' volumes were typically 2% too large with Pr or Nd and 1 to 2% too small with Dy to Tm, against 0.5% too large with Y, La or Lu.", "Tb's filled 4f level can really lie above the anions' bands, and narrow the gap greatly. Tb₂O₃'s measured optical gap is 3.8 eV (quoted by Gillen et al., arXiv:1208.0503), while in our test HSE06 gave 5.1 with that shell frozen.", "Our PAW files hold the 4f electrons of Tb in the core, as those of a trivalent ion, so its 4f moments and levels are left out unless a method treats that shell by name."]}, "notes": ["Tb is calculated as trivalent, with its 4f electrons held in the core, so their moment and levels are left out."], "structure": {"cell": {"a": 6.321, "c": 12.307}, "sites": [["Tb", "2a", 0, 0, 0], ["Tb", "4b", "1/3", "2/3", 0.0374], ["In", "6c", 0.3335, 0, 0.2711], ["O", "2a", 0, 0, 0.3039], ["O", "4b", "1/3", "2/3", 0.2409], ["O", "6c", 0.3048, 0, 0.0998], ["O", "6c", 0.3633, 0, 0.4405]], "relaxed_in": "vdW-DF3-opt2", "starting_structure": "a measured one from the Crystallography Open Database", "before_relaxation": {"space_group": "P6_3cm", "cell": {"a": 6.309, "c": 12.307}, "sites": [["Tb", "2a", 0, 0, 0], ["Tb", "4b", "1/3", "2/3", 0.0321], ["In", "6c", 0.334, 0, 0.2688], ["O", "2a", 0, 0, 0.3], ["O", "4b", "1/3", "2/3", 0.246], ["O", "6c", 0.317, 0, 0.1001], ["O", "6c", 0.3654, 0, 0.4367]]}}, "values": {"volume_Å3_per_atom": 14.2, "density_g_per_cm3": 7.53, "formation_energy_eV_per_atom": -2.76, "band_gap_eV": 2.05, "least_direct_gap_eV": 2.19, "magnetic_order_without_4f_moments": "none"}, "measured": ["Measured at an unlisted temperature: a = 6.309 Å and c = 12.307 Å (Min et al., Crystals, 2023; COD 1568586). The relaxed volume is 0.4% larger. In the measured cell, the relaxed fractional coordinates put every atom within 0.09 Å of its measured place."], "notes_on_the_results": {"notes": ["Relaxed TbInO₃: space group P6_3cm, 30 atoms in the primitive cell, 14.20 Å³ per atom, 7.53 g/cm³", "Neighbours: Tb1 and Tb2 have 7 O at 2.28 to 2.50 Å. In has 5 O at 2.09 to 2.15 Å [InO₅ trigonal bipyramid]. O1 and O2 have 3 In at 2.14 to 2.15 Å and 1 Tb at 2.41 to 2.50 Å. O3 and O4 have 1 In at 2.09 to 2.12 Å and 3 Tb at 2.28 to 2.41 Å. The shortest Tb–In distance is 3.52 Å, In–In 3.65 Å and Tb–Tb 3.65 Å.", "Formation energy: −2.760 eV per atom, from hcp Tb (space group P6_3/mmc), tetragonal In (space group I4/mmm) and O₂ molecules.", "Holding 4f in the core can leave false steps in formation energy against La and Lu, which keep it in the valence. We haven't measured them in vdW-DF3-opt2. A frozen 4f shell overstates the lanthanides' contraction. In our r²SCAN tests against measured cells, insulators' volumes were typically 2% too large with Pr or Nd and 1 to 2% too small with Dy to Tm, against 0.5% too large with Y, La or Lu. Tb's filled 4f level can really lie above the anions' bands, and narrow the gap greatly. Tb₂O₃'s measured optical gap is 3.8 eV (quoted by Gillen et al., arXiv:1208.0503), while in our test HSE06 gave 5.1 with that shell frozen.", "Magnetism: no moments survive from a start with parallel spins. Tb's 4f moment is left out, since its 4f electrons are held in the core.", "Band gap (vdW-DF3-opt2): 2.05 eV, indirect, from a point near k = (0.39, 0, 0) to Γ. The least direct gap is 2.19 eV, at Γ. Here k is in the reciprocal axes of the conventional cell."]}, "run_times": {"this_calculation": ["The learned potential PET-OMat, first guess at the structure, which DFT may not use (30 atoms): 9 s on 4 vCPUs (AMD EPYC).", "VASP, vdW-DF3-opt2 single point, 2 runs (30 atoms): 2.1 min (18 k-points, spin-polarised, light settings) and 2.9 min (75 k-points) on 32 vCPUs.", "The learned potential PET-OMat, finite-difference Hessian to precondition DFT's relaxation (30 atoms): 8 s on 4 vCPUs (AMD EPYC).", "VASP, vdW-DF3-opt2 relaxation (30 atoms, 18 k-points, 3 steps): 3.4 min on 32 vCPUs (AMD EPYC).", "VASP, vdW-DF3-opt2 single point with band energies (30 atoms, 32 k-points, bands at 53 k-points): 14 min on 32 vCPUs (AMD EPYC).", "Together these used 12 vCPU-hours."]}}